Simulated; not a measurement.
{"formula": "Ta5Nb4Pd", "space_group": "P4/mmm", "property": "plasma frequency and Fermi velocity", "method": {"name": "r²SCAN", "program": "The DFT code and BoltzTraP2 26.3.1", "known_error": "In our tests on 28 metals, its plasma frequencies missed the measured ones by 13% in the median and were mostly too high, most of all in the magnets Fe and FeSn, at 1.7 and 2.6 times the measured."}, "notes": ["BoltzTraP2 interpolated the bands from 1890 irreducible k-points. The sums over the Fermi surface are at 300 K, without spin–orbit coupling. The plasma frequency is Drude's, unscreened. All electrons are taken to have one mean free path λ, which isn't calculated. Correlations that make electrons heavier are left out."], "values": {"plasma_frequency_eV": 5.78, "rms_fermi_velocity_1e5_m_per_s": 4.67, "resistivity_times_mean_free_path_1e-16_ohm_m2": 7.36, "lowest_plasma_frequency_eV": 4.39, "highest_plasma_frequency_eV": 6.36, "resistivity_times_mean_free_path_along_best_axis_1e-16_ohm_m2": 6.03, "resistivity_times_mean_free_path_along_worst_axis_1e-16_ohm_m2": 13.1}, "structure": {"cell": {"a": 3.303, "c": 16.223}, "sites": [["Ta", "1a", 0, 0, 0], ["Ta", "2g", 0, 0, 0.2055], ["Ta", "2g", 0, 0, 0.4013], ["Nb", "2h", 0.5, 0.5, 0.101], ["Nb", "2h", 0.5, 0.5, 0.3051], ["Pd", "1d", 0.5, 0.5, 0.5]], "relaxed_in": "r²SCAN", "starting_structure": "a calculated one from the Alexandria database"}, "ground_state": {"method": "r²SCAN", "program": "dft", "energy_above_hull_meV_per_atom": 47, "magnetic_order": "none"}, "notes_on_the_results": {"notes": ["The plasma frequency is 6.36 eV in the ab plane and 4.39 along c, with a root mean square of 5.78. On their own k-mesh, these sums have 1.03 states per eV and atom at the Fermi level.", "The resistivity times λ is 6.03 × 10⁻¹⁶ Ω m² in the ab plane and 13.1 along c, with a harmonic mean of 7.36."]}, "run_times": {"this_property": ["r²SCAN single point with band energies (10 atoms, 288 k-points, bands at 56 k-points): 17 s on 4 vCPUs (AMD EPYC).", "r²SCAN single point with band energies, 9 runs (10 atoms, 288 k-points): from 10 s (bands at 128 k-points) to 26 s (bands at 945 k-points) on 16 vCPUs (AMD EPYC), summing to 2.9 min.", "BoltzTraP2, band interpolation and Boltzmann transport, 5 runs (10 atoms, 13 bands): from 4 s (56 irreducible k-points) to 31 s (1,890 irreducible k-points) on 4 vCPUs (AMD EPYC), summing to 56 s.", "Together these used 50 vCPU-minutes."]}}